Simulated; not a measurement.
{"formula": "K4MgU3N8", "space_group": "R-3m", "property": "refractive index and optical absorption", "method": {"name": "r²SCAN by independent particles, moved to HSE06's gap, without excitons, local fields, phonons or spin–orbit coupling", "program": "dft", "known_error": "In our tests on 54 crystals with direct gaps over 1.2 eV, it missed the refractive index measured below the gap by 3% on average, while Abbe numbers were about a quarter too high, and absorption near the edge was often only half the measured."}, "notes": ["The onsets share the error of HSE06's gap. In our three tests on gaps that end in an empty f level, HSE06 without spin–orbit coupling lay 0 to 1.1 eV above the measured optical gap.", "Coordinates of k are in the reciprocal axes of the conventional cell.", "The remaining notes are on the crystal's structure and ground state.", "In our tests against measurement, r²SCAN bound U₂N₃ too strongly, by 0.12 to 0.15 eV per atom, though it had UN's formation energy right.", "The gap in r²SCAN is typically 20 to 30% too narrow, by our tests.", "With spin–orbit coupling a gap in r²SCAN is usually too narrow, so it needn't be nearer the real one than the gap without."], "caution": "Some of these results are doubtful; see the notes after them.", "values": {"refractive_index_at_long_wavelengths": 2.41, "electronic_permittivity": 5.82, "refractive_index_at_589_nm": 2.57, "refractive_index_at_589_nm_by_polarisation": {"across c": 2.74, "along c": 2.2}, "birefringence_at_long_wavelengths": 0.432, "birefringence_at_589_nm": 0.54, "abbe_number": 11, "onset_of_direct_absorption_at_1_per_μm_eV": 2.94, "onset_above_band_gap_eV": 0.35, "onset_of_direct_absorption_at_10_per_μm_eV": 3.29, "direct_absorption_at_589_nm_per_μm": 0, "efficiency_of_an_ideal_solar_cell_0.5_μm_thick_by_direct_absorption_percent": 4.3}, "structure": {"cell": {"a": 6.91, "c": 18.956}, "sites": [["K", "3a", 0, 0, 0], ["K", "9e", 0.5, 0, 0], ["Mg", "3b", 0, 0, 0.5], ["U", "9d", 0.5, 0, 0.5], ["N", "6c", 0, 0, 0.2222], ["N", "18h", 0.1535, 0.8465, 0.1129]], "relaxed_in": "r²SCAN", "starting_structure": "a calculated one from the Alexandria database"}, "ground_state": {"method": "r²SCAN", "program": "dft", "energy_above_hull_meV_per_atom": 14, "magnetic_order": "none"}, "notes_on_the_results": {"notes": ["Every transition is moved up by 1.25 eV, which makes the least direct gap 2.87 eV, as in HSE06. The band gap in HSE06 is 2.58 eV, and without phonons nothing is absorbed between the two. The calculated cell is nearly 4 copies of a smaller one, whose bands it folds together, so the least direct gap here may be an indirect gap of that smaller cell.", "The transition across r²SCAN's least direct gap, at the zone-boundary point k = (0, 0, 1.5) in this cell's folded zone, is forbidden or nearly so: its Kane energy 2|p|²/m is under 0.01 eV. The first transition at that point whose mean Kane energy is 1 eV or more lies 1.14 eV higher.", "Some polarisation reaches 1 per μm at 2.93 eV, and at 3.17 eV all of them do, a spread of 0.24 eV. By axis, it is first reached at 2.93 eV across c and 3.17 eV along c. In between, the strongest absorption falls back to 1.2 per μm, at 3.10 eV.", "Up to 10 eV, the mean ε₂, smoothed by 0.1 eV, has peaks of 7.2 at 4.4 eV, 7.1 at 6.3 eV, 5.3 at 7.0 eV and 4.4 at 8.9 eV.", "Sunlight (AM1.5G) offers 5.2 mA/cm² above the band gap of 2.58 eV, of which a film 500 nm thick on a mirror, with no reflection at its front, absorbs 2.1 by direct transitions. With only the radiative loss of a perfect absorber with that gap, a film's efficiency would be 4.3%.", "With an empty 5f shell, the real absorption can begin far under HSE06's gap. UO₃'s begins about 1 eV under it (Wei et al., Chem. Sci. 16, 6744, 2025), and uranyl salts absorb from 2.5 eV (Skrodzki et al., Sci. Rep. 8, 11629, 2018), though our HSE06 gives UO₂F₂ a gap of 5.0 eV. If p, d or f levels of uranium form a band edge, spin–orbit coupling mixes them, which can brighten a weak or forbidden transition, though not one that parity forbids, and can shrink the spread between polarisations. r²SCAN misplaces the f levels of uranium, so the transitions from or to them are unreliable.", "Spin–orbit coupling, which is left out, narrows the band gap by 0.26 eV, and may move the onsets by as much."]}, "run_times": {"this_property": ["HSE06 single point with band energies (16 atoms, 4×4×4 k-mesh, bands at 2 k-points): 2.0 min on 16 vCPUs (Intel Xeon).", "r²SCAN single point with independent-particle optics (16 atoms, 4×4×4 k-mesh, 154 bands, k·p interpolation between the k-points): 1.8 min on 4 vCPUs (Intel Xeon).", "r²SCAN single point with independent-particle optics (16 atoms, 4×4×4 k-mesh, 1 k-point for the optics, 61 empty bands): 40 s on 4 vCPUs (Intel Xeon).", "Together these used 42 vCPU-minutes."]}}